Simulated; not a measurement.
{"step": "NiCl2* + Al* → AlCl* + NiCl*", "face": "Ni₂Al₃(10-11)", "about": "Part of a network of reactions for the thermal atomic layer deposition of Ni2Al3 on itself. The slab was cut from the crystal at rev-vdW-DF2's lattice (a = 4.023, c = 4.895 Å), and is 8.5 Å thick, with its lowest 56% of atoms held and Al outermost. In rev-vdW-DF2 it had the lowest surface energy of 27 endings of 9 low-index faces that aren't polar, each in its smallest cell, at chemical potentials midway between those of the film's equilibria with its two neighbouring solids. In rev-vdW-DF2's tests of this slab with Cl, CO and an adatom, a finer k-mesh than the energies' moved an energy of adsorption by up to 0.01 eV (0.9%), a wider cell (where the site was the same) by 0.01 eV (0.9%), and more held layers by 0.04 eV (2.9%), where the percentages are of those energies' mean size.", "method": "Plane-wave PAW DFT in our DFT code. rev-vdW-DF2 made the structures and vibrations, from starts that learned potentials proposed, and r²SCAN+rVV10, optB88-vdW and RPBE are single points on those structures. optB88-vdW is close kin to rev-vdW-DF2, so their agreement shows little, and RPBE has no dispersion, so it binds large fragments too weakly. A star marks what is adsorbed. Each fragment is alone in its cell on a clean face, where a film that grows is crowded and rough. Energies are electronic, with no zero-point energy unless they say so. The slab is Al60Ni30, with its lowest 50 atoms held, in a cell of 1.21 nm² by 25 Å, with a dipole correction. Its k-mesh is 2×2 shifted for structures and 3×3 for energies, which are extrapolated from a Gaussian smearing of 0.2 eV. Each energy had a search for lower electronic states. rev-vdW-DF2's also tested for a magnet, and the other methods have spin only where it found one. Wavenumbers are with the slab held still, so by the reduced mass the stretch of a bond to one of its atoms is too low, by up to about half where that atom is much the lighter. Reactants and products are each at their lowest found, and apart, from runs that aren't among those timed here. For a metal complex that any cycle doses, a whole silane, H2, O2, O3 and N2O, that is only among the forms in which it lands from the gas. Atoms count as bonded within 1.22 times the sum of their covalent radii plus 0.1 Å, and hollows of different stacking aren't told apart.", "search": "The learned potential PET-MAD began 18 scans and 40 guesses with the bonds half made, and refined the lowest, which it also tried at 24 other places. Another learned potential climbed from 32 copies of the lowest tops. DFT tried 4 of the lowest paths, and a lower one may exist. Moves between sites and conformers are taken to be faster than the step. One calculator jumped between all these structures, which is the likely cause of any warning on its trajectory's energy.", "known_errors": ["Against 15 barriers of small molecules on Ru, Rh, Ir and NiAl, derived from measurements (three are those of functionals that match molecular beams, one of them RPBE), the mean absolute error was 0.41 eV (46% of the mean size) in rev-vdW-DF2, 0.50 (55%) in r²SCAN+rVV10, 0.35 (39%) in optB88-vdW and 0.16 (18%) in RPBE. On average rev-vdW-DF2 put the 7 from the gas 0.56 eV (77%) too low, the 5 splittings on the surface 0.29 eV (31%) too low and the 3 recombinations 0.28 eV (22%) too high. In rev-vdW-DF2, 29 differences between them of over 0.2 eV (0.87 on average) were 58% off, and 86% had the right sign. So rev-vdW-DF2 missed our pass mark (0.2 eV and 25%, with differences under 50% off and 85% right in sign). RPBE met it. Trends between faces are barely tested. No measured case had a halogen, a precursor or a large ligand, or was on Mo or a silicide.", "In all 26 whole reactions that were checked against tabulated enthalpies (of metal halides, carbonyls and RuO₄), all four methods put the way from the gaseous precursor to the film too far uphill, by a mean 1.6 to 1.9 eV a molecule (47% to 57% of the mean size). Their spread doesn't show this error, and how it's shared among the steps is unknown.", "A random 162 steps were searched again on PET-MAD alone, about three times as hard and from another seed. In rev-vdW-DF2 its top was over 0.1 eV lower (about 14% of a typical barrier) in 24, and that much higher in 11. Only 10 of the lower ones were converged saddles that lead to the products, and those were at most 0.5 eV lower.", "As a test of the program alone, VASP made r²SCAN+rVV10 single points on the same structures for 1099 steps of smaller fragments without spin. Its barriers differed from our DFT code's by a mean 0.004 eV (0.6% of their mean size), and by at most 0.03."], "outcome": "The top is a saddle that was converged on DFT's forces, with a negative curvature along its mode. DFT relaxations from its two sides gave the structures before and after it. Those could stop at 0.05 eV/Å, so either may be a shelf and no true minimum. It's the highest point of a path of several stages, not all of which DFT followed.", "top_above_the_reactants_eV": {"rev-vdW-DF2": 0.78, "r²SCAN+rVV10": 0.93, "optB88-vdW": 0.77, "RPBE": 0.84, "range": "0.16 eV, 19% of their mean size (0.16 eV without RPBE)"}, "reaction_energy_eV": {"rev-vdW-DF2": 0.08, "r²SCAN+rVV10": 0.18, "optB88-vdW": 0.07, "RPBE": -0.17, "range": "0.35 eV, 280% of their mean size (0.11 eV without RPBE)", "signs": "differ, but only by RPBE's"}, "rates": {"about": "By transition-state theory, at kT/h over the highest in free energy of the top and the two sides, with no tunnelling, diffusion or count of equivalent paths. Where two fragments meet, a constant is per site, and is to be multiplied by both coverages. The adsorbate's atoms vibrate harmonically on a rigid slab, with imaginary modes and those under 50 cm⁻¹ raised to that, which understates the entropy of what is loosely bound.", "°C": [200, 300, 400], "forward": {"rev-vdW-DF2_zero_point_change_to_the_top_eV": -0.01, "rev-vdW-DF2_prefactor_over_the_top_at_300_°C_per_s": "4.4e+12", "log10_rate_constant_per_s": {"rev-vdW-DF2": [4.4, 5.8, 6.8], "r²SCAN+rVV10": [2.8, 4.5, 5.8], "optB88-vdW": [4.5, 5.9, 6.9], "RPBE": [3.7, 5.3, 6.4], "range": [1.7, 1.4, 1.1], "range_without_RPBE": [1.7, 1.4, 1.1]}}, "backward": {"rev-vdW-DF2_zero_point_change_to_the_top_eV": -0.01, "rev-vdW-DF2_prefactor_over_the_top_at_300_°C_per_s": "2.0e+12", "log10_rate_constant_per_s": {"rev-vdW-DF2": [4.9, 6.2, 7.1], "r²SCAN+rVV10": [4.4, 5.8, 6.8], "optB88-vdW": [4.9, 6.2, 7.1], "RPBE": [1.6, 3.5, 4.8], "range": [3.3, 2.7, 2.3], "range_without_RPBE": [0.5, 0.4, 0.3]}}}, "in_rev-vdW-DF2": {"apart": {"NiCl2*": "Ni to 4 Al; Cl to 1 Al (×2)", "Al*": "Al to 4 Al", "AlCl*": "Al to 4 Al", "NiCl*": "Ni to 4 Al; Cl to 1 Al"}, "along_the_path": {"before": {"eV_against_the_top_on_the_structures_mesh": -0.27, "parting_Ni1–Cl3_Å": 2.31, "forming_Cl3–Al4_Å": 4.44, "bonded": "Ni to 4 Al; Cl to 1 Al (×2); Al to 4 Al"}, "top": {"eV_against_the_top_on_the_structures_mesh": 0.0, "parting_Ni1–Cl3_Å": 2.16, "forming_Cl3–Al4_Å": 3.46, "bonded": "Ni to 4 Al; Cl to 1 Al; Al to 4 Al"}, "after": {"eV_against_the_top_on_the_structures_mesh": -0.26, "parting_Ni1–Cl3_Å": 2.33, "forming_Cl3–Al4_Å": 2.33, "bonded": "Ni to 4 Al; Cl to 1 Al; Al to 3 Al"}}, "at_the_top": {"bonds_to_the_slab_Å": {"Ni1–Al(s)": [2.35, 2.36, 2.41, 2.41], "Cl2–Al(s)": [2.24], "Al4–Al(s)": [2.62, 2.64, 2.68, 2.7]}, "own_bonds_Å": {"Ni1–Cl2": 2.59, "Ni1–Cl3": 2.16}, "bader_charge_e": -2.68, "bader_charges_e": {"Ni1": -1.38, "Cl2": -0.77, "Cl3": -0.59, "Al4": 0.05}, "work_function_eV": {"clean": 3.87, "with_it": 4.89}, "largest_move_of_a_slab_atom_Å": 0.33, "wavenumbers_cm-1": "41i 45 56 94 135 165 170 194 201 218 265 345", "structure_Å": "Ni1 0.00 0.00 1.48; Cl2 -1.39 -1.99 2.39; Cl3 1.39 0.31 3.11; Al4 2.03 3.49 1.87; Al(s) 1.52 -0.94 -0.04; Al(s) -1.63 0.92 -0.03; Al(s) 0.95 1.71 0.17; Al(s) -1.11 -1.69 0.18; Al(s) 3.00 5.17 0.00; Al(s) 0.31 4.52 0.16; Al(s) 3.73 2.49 0.14"}}, "run_times": ["a search for a fragment's poses with the learned potential PET-MAD (93 atoms): 811 s on 16 vCPUs (Intel Xeon).", "a search for a step's saddles with the learned potential PET-MAD (94 atoms): 933 s on 16 vCPUs (AMD EPYC).", "rev-vdW-DF2 search for a saddle and its ends in our DFT code, with the learned potential PET-MAD choosing the steps, 2 runs (94 atoms): 489 to 1,999 s each on 16 vCPUs (Intel Xeon).", "rev-vdW-DF2 relaxation of a slab in our DFT code (90 atoms): 31 s on 16 vCPUs (AMD EPYC).", "rev-vdW-DF2 single point on a slab in our DFT code, with a search for lower electronic states, 3 runs (90 to 94 atoms): 43 to 650 s each on 16 vCPUs (Intel Xeon).", "r²SCAN+rVV10 single point on a slab in our DFT code, with a search for lower electronic states, 2 runs (90 to 94 atoms): 135 to 171 s each on 16 vCPUs (AMD EPYC).", "optB88-vdW single point on a slab in our DFT code, with a search for lower electronic states, 2 runs (90 to 94 atoms): 32 to 81 s each on 16 vCPUs (AMD EPYC, Intel Xeon).", "RPBE single point on a slab in our DFT code, with a search for lower electronic states, 2 runs (90 to 94 atoms): 29 to 42 s each on 16 vCPUs (AMD EPYC).", "searches for saddles and their ends with a learned potential, and not DFT (94 atoms): 9 s on one shared H100.", "rev-vdW-DF2 force constants of an adsorbate by finite differences in our DFT code (94 atoms): 475 s on 16 vCPUs (Intel Xeon)."]}